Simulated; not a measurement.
{"formula": "ZrNi2Si2", "space_group": "I4/mmm", "property": "electron–phonon coupling and superconductivity", "method": {"name": "Harmonic phonons and their coupling to the electrons by linear response in r²SCAN, without spin–orbit coupling, and then the isotropic Eliashberg equations, with an assumed μ* of 0.13, the conventional value (arXiv:cond-mat/9604124), which we take at the phonons' root mean square energy", "program": "dft", "known_error": "In our tests on 39 superconductors it gave 0.3 to 5.5 times the measured transition temperature, and typically 1.3 times, on 20 its λ was typically 1.5 times the value inferred from experiment, and a few metals that hardly superconduct, or don't, got transitions of up to 12 K."}, "notes": ["The mesh of phonons stands for a supercell 11 Å wide. The electrons' smearing of 0.4 eV, with which the phonons were calculated, can hide a weak charge-density wave. For the sums over the Fermi surface, the phonons and their coupling were interpolated onto a much denser mesh.", "A transition temperature of zero means that none was found down to 0.1 K."], "caution": "Some of these results are doubtful; see the notes after them.", "structure": {"cell": {"a": 3.752, "c": 9.636}, "sites": [["Zr", "2a", 0, 0, 0], ["Ni", "4d", 0, 0.5, 0.25], ["Si", "4e", 0, 0, 0.3792]], "relaxed_in": "r²SCAN", "starting_structure": "a measured one from the Crystallography Open Database"}, "values": {"electron_phonon_coupling_lambda": 0.3, "lambda_by_the_element_that_moves": {"Zr": 0.09, "Ni": 0.13, "Si": 0.07}, "three_lowest_branches_share_of_lambda_percent": 34, "most_strongly_coupled_share_of_the_zone_that_gives_half_of_lambda_percent": 43, "superconducting_temperature_K": 0.0, "superconducting_temperature_at_other_mu_star_K": {"0.10": 0, "0.16": 0}, "superconducting_temperature_anisotropic_K": 0.0, "sommerfeld_coefficient_with_phonon_enhancement_mJ_per_K2_per_mol_of_formula_units": 7.7, "states_of_both_spins_at_fermi_level_per_eV_per_atom": 0.51, "plasma_energy_eV": 5.4, "root_mean_square_fermi_speed_1e6_m_per_s": 0.54, "coupling_weighted_logarithmic_mean_phonon_energy_meV": 22, "coupling_weighted_root_mean_square_phonon_energy_meV": 26, "lambda_times_mean_square_phonon_energy_meV2": 210, "phonon_energy_below_which_half_of_lambda_lies_meV": 19, "highest_phonon_energy_meV": 61}, "ground_state": {"method": "r²SCAN", "program": "dft", "energy_above_hull_meV_per_atom": 0, "magnetic_order": "none"}, "notes_on_the_results": {"notes": ["With an eighth of the points on the mesh for the Fermi surface, λ comes out within 1%. The full mesh's density of states is within 3% of the converged one. The phonons' own mesh wasn't refined. The phonons were calculated directly at none of the wavevectors that would double the primitive cell, so an instability there could be missed."]}, "run_times": {"this_property": ["r²SCAN single point, 2 runs (5 atoms): 4 s (147 k-points) and 11 s (1,600 k-points) on 4 vCPUs (Intel Xeon).", "r²SCAN relaxation (5 atoms, 576 k-points, 3 steps): 9 s on 4 vCPUs (Intel Xeon).", "r²SCAN DFPT electron–phonon coupling with its ground state, Boltzmann resistivity and Eliashberg equations (5 atoms, 9×9×9 k-mesh, 3×3×3 q-mesh, 22×22×22 fine k- and q-mesh): 32 min on 60 vCPUs (Intel Xeon).", "Together these used 32 vCPU-hours."]}}